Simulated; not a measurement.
{"formula": "Y3FeO6", "space_group": "Cmc2_1", "property": "infrared spectrum", "method": {"name": "r²SCAN+U (U = 2.5 eV on Fe), from the harmonic vibrations at Γ and the Born charges, with those charges from Berry phases, and with the electronic permittivity in HSE06", "program": "dft", "known_error": "In our tests of r²SCAN on 200 measured infrared and Raman lines of 41 crystals, half of the frequencies were within 1.6% and nine in ten within 7%, soft ones worst, but no intensity was compared with a measurement; none of those tests was on a magnet."}, "notes": ["By symmetry, the optical modes are 13A2, seen in Raman spectra alone; and 16A1 + 12B1 + 16B2, seen in both Raman and infrared spectra.", "Only a few kinds of bond are examined in naming a mode's motion, so it may also stretch others.", "The lines are at their harmonic, transverse frequencies. Stability away from Γ wasn't calculated. Intensities are areas, averaged over directions and for a mole of the formula as it's written. A relative one has the largest as 100, and is null where symmetry forbids the line. Brackets give the direction of the field that is absorbed. Only the main shares of the kinetic energy are given.", "The remaining notes are on the crystal's structure and ground state.", "In our tests on oxides, the gap in r²SCAN with a U missed measured ones by 0.5 eV on average, and was about as often too wide as too narrow.", "r²SCAN+U can choose the wrong magnetic order, or give one to a crystal that really has none."], "caution": "Some of these results are doubtful; see the notes after them.", "structure": {"cell": {"a": 8.841, "b": 11.089, "c": 5.436}, "sites": [["Y", "4a", 0, 0.1024, 0], ["Y", "8b", 0.1932, 0.3946, 0.0464], ["Fe", "4a", 0, 0.3077, 0.5762], ["O", "4a", 0, 0.2839, 0.233], ["O", "4a", 0, 0.4611, 0.733], ["O", "8b", 0.1582, 0.236, 0.758], ["O", "8b", 0.1607, 0.0166, 0.2734]], "relaxed_in": "r²SCAN+U (U = 2.5 eV on Fe)", "starting_structure": "a calculated one from the Alexandria database"}, "values": {"infrared_active_lines": 44, "strongest_line_cm-1": 319, "its_intensity_km_per_mol": 1250, "total_intensity_km_per_mol": 7926, "highest_polar_longitudinal_frequency_cm-1": 694, "lines": [{"frequency_cm-1": 97, "symmetry": "A2", "relative_intensity": null, "raman_active": true, "kinetic_energy": "Y 68%, Fe 22%"}, {"frequency_cm-1": 129, "symmetry": "B1 (∥ a)", "relative_intensity": 0, "raman_active": true, "kinetic_energy": "Y 91%"}, {"frequency_cm-1": 138, "symmetry": "A1 (∥ c)", "relative_intensity": 1, "raman_active": true, "kinetic_energy": "Fe 53%, Y 24%, O 23%"}, {"frequency_cm-1": 141, "symmetry": "B1 (∥ a)", "relative_intensity": 0, "raman_active": true, "kinetic_energy": "Y 84%"}, {"frequency_cm-1": 147, "symmetry": "B2 (∥ b)", "relative_intensity": 3, "raman_active": true, "kinetic_energy": "Y 85%"}, {"frequency_cm-1": 150, "symmetry": "A1 (∥ c)", "relative_intensity": 2, "raman_active": true, "kinetic_energy": "Y 80%, O 17%"}, {"frequency_cm-1": 151, "symmetry": "A2", "relative_intensity": null, "raman_active": true, "kinetic_energy": "Y 87%"}, {"frequency_cm-1": 164, "symmetry": "A2", "relative_intensity": null, "raman_active": true, "kinetic_energy": "Y 72%, O 28%"}, {"frequency_cm-1": 167, "symmetry": "A2", "relative_intensity": null, "raman_active": true, "kinetic_energy": "Y 45%, Fe 38%, O 17%"}, {"frequency_cm-1": 169, "symmetry": "A1 (∥ c)", "relative_intensity": 0, "raman_active": true, "kinetic_energy": "Y 96%"}, {"frequency_cm-1": 176, "symmetry": "B2 (∥ b)", "relative_intensity": 0, "raman_active": true, "kinetic_energy": "Y 72%, Fe 20%"}, {"frequency_cm-1": 186, "symmetry": "A1 (∥ c)", "relative_intensity": 18, "raman_active": true, "kinetic_energy": "O 59%, Y 29%", "motion": "stretches Y–O"}, {"frequency_cm-1": 186, "symmetry": "B2 (∥ b)", "relative_intensity": 0, "raman_active": true, "kinetic_energy": "Y 51%, Fe 33%, O 16%"}, {"frequency_cm-1": 188, "symmetry": "B1 (∥ a)", "relative_intensity": 20, "raman_active": true, "kinetic_energy": "Fe 39%, Y 39%, O 22%"}, {"frequency_cm-1": 200, "symmetry": "A2", "relative_intensity": null, "raman_active": true, "kinetic_energy": "Y 81%"}, {"frequency_cm-1": 210, "symmetry": "B2 (∥ b)", "relative_intensity": 17, "raman_active": true, "kinetic_energy": "Fe 46%, Y 36%, O 18%"}, {"frequency_cm-1": 217, "symmetry": "A1 (∥ c)", "relative_intensity": 0, "raman_active": true, "kinetic_energy": "Y 64%, O 25%"}, {"frequency_cm-1": 236, "symmetry": "B2 (∥ b)", "relative_intensity": 2, "raman_active": true, "kinetic_energy": "Y 89%"}, {"frequency_cm-1": 246, "symmetry": "B1 (∥ a)", "relative_intensity": 5, "raman_active": true, "kinetic_energy": "O 95%", "motion": "turns FeO₄ groups"}, {"frequency_cm-1": 248, "symmetry": "A2", "relative_intensity": null, "raman_active": true, "kinetic_energy": "O 78%, Y 19%", "motion": "turns FeO₄ groups"}, {"frequency_cm-1": 253, "symmetry": "A1 (∥ c)", "relative_intensity": 2, "raman_active": true, "kinetic_energy": "O 51%, Fe 29%, Y 20%"}, {"frequency_cm-1": 269, "symmetry": "B1 (∥ a)", "relative_intensity": 6, "raman_active": true, "kinetic_energy": "Y 71%, O 20%"}, {"frequency_cm-1": 292, "symmetry": "A1 (∥ c)", "relative_intensity": 3, "raman_active": true, "kinetic_energy": "Y 79%"}, {"frequency_cm-1": 293, "symmetry": "B2 (∥ b)", "relative_intensity": 0, "raman_active": true, "kinetic_energy": "Y 70%, O 20%"}, {"frequency_cm-1": 302, "symmetry": "A2", "relative_intensity": null, "raman_active": true, "kinetic_energy": "O 85%", "motion": "turns FeO₄ groups"}, {"frequency_cm-1": 305, "symmetry": "A1 (∥ c)", "relative_intensity": 16, "raman_active": true, "kinetic_energy": "O 76%, Y 20%", "motion": "stretches Y–O"}, {"frequency_cm-1": 315, "symmetry": "B1 (∥ a)", "relative_intensity": 93, "raman_active": true, "kinetic_energy": "O 68%, Y 27%", "motion": "stretches Y–O"}, {"frequency_cm-1": 319, "symmetry": "B2 (∥ b)", "relative_intensity": 100, "raman_active": true, "kinetic_energy": "O 79%", "motion": "stretches Y–O"}, {"frequency_cm-1": 331, "symmetry": "B1 (∥ a)", "relative_intensity": 7, "raman_active": true, "kinetic_energy": "O 94%", "motion": "stretches Y–O"}, {"frequency_cm-1": 345, "symmetry": "B2 (∥ b)", "relative_intensity": 27, "raman_active": true, "kinetic_energy": "O 89%", "motion": "bends FeO₄ groups"}, {"frequency_cm-1": 350, "symmetry": "A1 (∥ c)", "relative_intensity": 4, "raman_active": true, "kinetic_energy": "O 92%", "motion": "stretches Y–O"}, {"frequency_cm-1": 350, "symmetry": "A2", "relative_intensity": null, "raman_active": true, "kinetic_energy": "O 90%", "motion": "bends FeO₄ groups"}, {"frequency_cm-1": 351, "symmetry": "B1 (∥ a)", "relative_intensity": 2, "raman_active": true, "kinetic_energy": "O 96%", "motion": "stretches Y–O"}, {"frequency_cm-1": 358, "symmetry": "A1 (∥ c)", "relative_intensity": 94, "raman_active": true, "kinetic_energy": "O 87%", "motion": "stretches Y–O"}, {"frequency_cm-1": 368, "symmetry": "B2 (∥ b)", "relative_intensity": 3, "raman_active": true, "kinetic_energy": "O 97%", "motion": "turns FeO₄ groups"}, {"frequency_cm-1": 371, "symmetry": "A2", "relative_intensity": null, "raman_active": true, "kinetic_energy": "O 99%", "motion": "stretches Y–O"}, {"frequency_cm-1": 375, "symmetry": "B1 (∥ a)", "relative_intensity": 15, "raman_active": true, "kinetic_energy": "O 97%", "motion": "turns FeO₄ groups"}, {"frequency_cm-1": 390, "symmetry": "A2", "relative_intensity": null, "raman_active": true, "kinetic_energy": "O 92%", "motion": "stretches Y–O"}, {"frequency_cm-1": 404, "symmetry": "A1 (∥ c)", "relative_intensity": 5, "raman_active": true, "kinetic_energy": "O 79%, Fe 19%", "motion": "bends FeO₄ groups"}, {"frequency_cm-1": 405, "symmetry": "A2", "relative_intensity": null, "raman_active": true, "kinetic_energy": "O 97%", "motion": "stretches Y–O"}, {"frequency_cm-1": 417, "symmetry": "A1 (∥ c)", "relative_intensity": 42, "raman_active": true, "kinetic_energy": "O 94%", "motion": "stretches Y–O"}, {"frequency_cm-1": 418, "symmetry": "B1 (∥ a)", "relative_intensity": 15, "raman_active": true, "kinetic_energy": "O 93%", "motion": "stretches Y–O"}, {"frequency_cm-1": 434, "symmetry": "B2 (∥ b)", "relative_intensity": 3, "raman_active": true, "kinetic_energy": "O 93%", "motion": "stretches Y–O"}, {"frequency_cm-1": 449, "symmetry": "B2 (∥ b)", "relative_intensity": 5, "raman_active": true, "kinetic_energy": "O 84%", "motion": "stretches Y–O"}, {"frequency_cm-1": 492, "symmetry": "B1 (∥ a)", "relative_intensity": 0, "raman_active": true, "kinetic_energy": "O 86%"}, {"frequency_cm-1": 518, "symmetry": "B2 (∥ b)", "relative_intensity": 6, "raman_active": true, "kinetic_energy": "O 97%", "motion": "stretches Y–O"}, {"frequency_cm-1": 538, "symmetry": "A1 (∥ c)", "relative_intensity": 0, "raman_active": true, "kinetic_energy": "O 88%", "motion": "stretches Fe–O antisymmetrically"}, {"frequency_cm-1": 548, "symmetry": "B2 (∥ b)", "relative_intensity": 30, "raman_active": true, "kinetic_energy": "O 84%, Fe 15%", "motion": "stretches Fe–O antisymmetrically"}, {"frequency_cm-1": 557, "symmetry": "A2", "relative_intensity": null, "raman_active": true, "kinetic_energy": "O 93%", "motion": "stretches Y–O"}, {"frequency_cm-1": 560, "symmetry": "B2 (∥ b)", "relative_intensity": 0, "raman_active": true, "kinetic_energy": "O 86%", "motion": "stretches Fe–O antisymmetrically"}, {"frequency_cm-1": 562, "symmetry": "A1 (∥ c)", "relative_intensity": 17, "raman_active": true, "kinetic_energy": "O 85%", "motion": "stretches Fe–O antisymmetrically"}, {"frequency_cm-1": 579, "symmetry": "B1 (∥ a)", "relative_intensity": 37, "raman_active": true, "kinetic_energy": "O 91%", "motion": "stretches Fe–O antisymmetrically"}, {"frequency_cm-1": 595, "symmetry": "A1 (∥ c)", "relative_intensity": 27, "raman_active": true, "kinetic_energy": "O 86%", "motion": "stretches Fe–O antisymmetrically"}, {"frequency_cm-1": 610, "symmetry": "A2", "relative_intensity": null, "raman_active": true, "kinetic_energy": "O 89%"}, {"frequency_cm-1": 626, "symmetry": "B2 (∥ b)", "relative_intensity": 0, "raman_active": true, "kinetic_energy": "O 98%", "motion": "stretches Y–O"}, {"frequency_cm-1": 637, "symmetry": "A1 (∥ c)", "relative_intensity": 0, "raman_active": true, "kinetic_energy": "O 97%", "motion": "stretches Fe–O symmetrically"}, {"frequency_cm-1": 668, "symmetry": "B2 (∥ b)", "relative_intensity": 0, "raman_active": true, "kinetic_energy": "O 94%", "motion": "stretches Fe–O"}]}, "ground_state": {"method": "r²SCAN+U", "program": "dft", "energy_above_hull_meV_per_atom": 16, "magnetic_order": "ferromagnetic"}, "notes_on_the_results": {"notes": ["Those differ slightly, which adds to the error of any difference between the runs, and can by itself fail a check.", "The field's k-mesh was a little too coarse. So HSE06's response is corrected by half of the change that PBEsol+U shows from that mesh to a converged one, since HSE06's electronic permittivity changed by about that share in our tests. Uncorrected, the mean electronic permittivity is 3.86. In our tests HSE06's electronic permittivity was 5% below the measured one in MnO, and 7 to 25% below PBEsol+U's in four oxides.", "The second strongest line, at 358 cm⁻¹, is 94% as strong as the strongest, so a small error could make them change places.", "The Born charges, as means over directions and each element's atoms, are 3.78 for Y, 2.66 for Fe and −2.33 for O. A line's dipole needn't follow from the mean Born charges, since their principal values run from −3.13 to −1.81 for O."]}, "run_times": {"this_property": ["r²SCAN+U finite-difference Γ-point phonons with their ground state (20 atoms, 48 k-points, spin-polarised): 5.5 min on 16 vCPUs (AMD EPYC).", "r²SCAN+U single point with Berry-phase polarisation (20 atoms, 80 k-points, spin-polarised): 35 s on 4 vCPUs (AMD EPYC).", "r²SCAN+U single point with Berry-phase polarisation, 34 runs (20 atoms, 80 k-points, spin-polarised): 12 to 30 s each on 16 vCPUs, summing to 12 min.", "HSE06 single point (20 atoms, 8 k-points, spin-polarised): 25 s on 16 vCPUs (AMD EPYC).", "HSE06 DFPT permittivity and Born charges with their ground state (20 atoms, 8 k-points, spin-polarised): 14 min on 16 vCPUs (AMD EPYC).", "PBEsol+U single point (20 atoms, 48 k-points, spin-polarised): 24 s on 4 vCPUs (AMD EPYC).", "PBEsol+U single point (20 atoms, 180 k-points, spin-polarised): 19 s on 16 vCPUs (AMD EPYC).", "PBEsol+U single point with band energies, 3 runs (20 atoms, 180 k-points, spin-polarised): from 15 s (bands at 15 k-points) to 31 s (bands at 68 k-points) on 16 vCPUs (AMD EPYC), summing to 67 s.", "PBEsol+U DFPT permittivity and Born charges with their ground state (20 atoms, 8 k-points, spin-polarised): 2.2 min on 4 vCPUs (AMD EPYC).", "PBEsol+U DFPT permittivity and Born charges with their ground state (20 atoms, 54 k-points, further k-points of its own for the field's response, spin-polarised): 36 s on 16 vCPUs (AMD EPYC).", "Together these used 9.2 vCPU-hours."]}}